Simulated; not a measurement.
{"formula": "(NO2)RhF6", "space_group": "P2/m", "property": "refractive index and optical absorption", "method": {"name": "r²SCAN+rVV10 by independent particles, moved to HSE06's gap, without excitons, local fields, phonons or spin–orbit coupling", "program": "dft", "known_error": "We have no test on magnets, and in our tests on 54 other crystals with direct gaps over 1.2 eV, it missed the refractive index measured below the gap by 3% on average."}, "notes": ["The onsets share the error of HSE06's gap. In our one test on a magnet of a 4d or 5d metal HSE06's gap was about 2 eV wider than the measured one, and in 44 magnetic insulators of 3d metals it missed by 0.7 eV on average.", "The remaining notes are on the crystal's structure and ground state.", "Without a U, the gap in r²SCAN+rVV10 of a compound with moments on an open d shell can be several times too narrow.", "r²SCAN+rVV10 can choose the wrong magnetic order, or give one to a crystal that really has none."], "caution": "Some of these results are doubtful; see the notes after them.", "structure": {"cell": {"a": 4.625, "b": 5.567, "c": 4.74, "beta": 91.54}, "sites": [["Rh", "1a", 0, 0, 0], ["N", "1h", 0.5, 0.5, 0.5], ["O", "2n", 0.3133, 0.5, 0.3461], ["F", "2m", 0.249, 0, 0.3072], ["F", "4o", 0.2189, 0.244, 0.832]], "relaxed_in": "r²SCAN+rVV10", "starting_structure": "a guess, made by putting other elements into another crystal's structure, and relaxing or resizing it with learned potentials"}, "values": {"refractive_index_at_long_wavelengths": 1.87, "electronic_permittivity": 3.51, "refractive_index_at_589_nm": 2.69, "refractive_index_at_589_nm_by_polarisation": {"along b": 1.81, "at 4° from c": 1.97, "nearly perpendicular to the bc plane": 4.27}, "birefringence_at_long_wavelengths": 0.385, "birefringence_at_589_nm": 2.465, "abbe_number": null, "onset_of_direct_absorption_at_1_per_μm_eV": 2.1, "onset_above_band_gap_eV": 0.04, "onset_of_direct_absorption_at_10_per_μm_eV": 2.13, "direct_absorption_at_589_nm_per_μm": 2.2, "efficiency_of_an_ideal_solar_cell_0.5_μm_thick_by_direct_absorption_percent": 8.8}, "ground_state": {"method": "r²SCAN+rVV10", "program": "dft", "energy_above_hull_meV_per_atom": 0, "magnetic_order": "antiferromagnetic"}, "notes_on_the_results": {"notes": ["Every transition is moved up by 1.72 eV, which makes the least direct gap 2.07 eV, as in HSE06. That is also its band gap, to within 0.02 eV.", "The transition across r²SCAN+rVV10's least direct gap is forbidden or nearly so: its Kane energy 2|p|²/m is under 0.01 eV. No transition at that point up to 3.0 eV higher has a mean Kane energy of 1 eV. But absorption is strong just above that gap, so the transition across the least direct gap doesn't describe the edge.", "The polarisations' onsets lie close together: their spread, from where one reaches 1 per μm to where all do, is 0.07 eV.", "Up to 9 eV, the mean ε₂, smoothed by 0.1 eV, has 6 peaks, of which the lowest in energy and the most prominent are 2.9 at 2.2 eV, 0.78 at 3.3 eV, 4.3 at 4.6 eV and 4.6 at 7.9 eV.", "Light of 589 nm lies above the direct gap, so the index there is the real part of a complex one, which we haven't tested and which can change fast with the wavelength. The mean index doesn't rise from 656 nm to 486, where it is 2.07 and 1.77, so it has no Abbe number.", "The mean indices, the absorption, its onsets and the efficiency are from n and k averaged over the three principal polarisations, whose permittivities are the eigenvalues of the complex tensor. The electronic permittivity is the mean of those eigenvalues in the static limit, and so needn't be the mean index squared. At 589 nm the three polarisations have indices of 1.81, 1.97 and 4.27, and coefficients 4πk/λ of 0.16, 0.22 and 6.3 per μm. Where the polarisations differ much, a real film or powder can be far from their mean, depending on its grains' size and orientation.", "Sunlight (AM1.5G) offers 13.4 mA/cm² above the band gap of 2.06 eV, of which a film 500 nm thick on a mirror, with no reflection at its front, absorbs 5.5. With only the radiative loss of a perfect absorber with that gap, a film's efficiency would be 8.8%. That is as uncertain as the absorption near the edge.", "At photon energies where a polarisation has a negative ε₁ and an ε₂ under 0.05, it reflects light and hardly absorbs it, so its k counts as zero in the absorption, the onsets and the efficiency. That holds for a uniform film, and for these smeared lines, which have no far tails. Lines with tails could absorb much of that light, and so could a film of very fine grains, unless all three ε₁ are negative. Counting that k would raise the efficiency from 8.8 to 10.5%.", "The shift exceeds the gap that it corrects, so the strength of the absorption near the edge is uncertain. Where that absorption is strong, the index is uncertain too, even at long wavelengths. In a magnet one shift for all transitions is crude, and those within an ion's own shell, which colour many such crystals, are missing.", "The remaining notes are on the crystal's structure and ground state.", "The crystal's relaxation began in space group Cmmm with 10 atoms in the primitive cell, and didn't keep that symmetry.", "The ground state leaves out spin–orbit coupling, which is strong on Rh, and can change or remove the moments, and with them the order and any gap."]}, "run_times": {"this_property": ["HSE06 single point with band energies (20 atoms, 36 k-points, bands at 10 k-points, spin-polarised): 57 s on 16 vCPUs (Intel Xeon).", "r²SCAN+rVV10 single point with independent-particle optics (20 atoms, 192 k-points, 48-point k-mesh for the optics, 142 bands, k·p interpolation between the k-points, spin-polarised): 88 s on 16 vCPUs (Intel Xeon).", "r²SCAN+rVV10 single point with independent-particle optics (20 atoms, 192 k-points, 1 k-point for the optics, 34 empty bands, spin-polarised): 41 s on 16 vCPUs (Intel Xeon).", "Together these used 50 vCPU-minutes."]}}